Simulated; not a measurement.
{"formula": "K4La3UTe8", "space_group": "R-3m", "property": "refractive index and optical absorption", "method": {"name": "r²SCAN+rVV10 by independent particles, moved to HSE06's gap, without excitons, local fields, phonons or spin–orbit coupling", "program": "dft", "known_error": "We have no test on magnets, and in our tests on 54 other crystals with direct gaps over 1.2 eV, it missed the refractive index measured below the gap by 3% on average."}, "notes": ["Spin–orbit coupling, which is left out, splits a partly filled f shell, and may change the gap and this spectrum markedly.", "The onsets share the error of HSE06's gap. We have no test on such magnets, and in our tests on four magnetic dioxides of actinides HSE06 missed the measured gap by 0.3 eV on average.", "The remaining notes are on the crystal's structure and ground state.", "A partly filled 5f shell has several states in r²SCAN, and a calculation can end in one that is up to 0.1 eV per atom above the lowest, with another gap and another ranking of the magnetic orders.", "The ground state's moments on uranium are the spins alone, without the orbital moments that spin–orbit coupling brings. The real moments on uranium, and their order, may be quite different, or they may vanish.", "With moments on an open 5f shell, the gap in r²SCAN+rVV10 was typically one to two thirds of HSE06's in our tests, both without spin–orbit coupling, which may narrow them.", "r²SCAN+rVV10 can choose the wrong magnetic order, or give one to a crystal that really has none."], "caution": "Some of these results are doubtful; see the notes after them.", "values": {"refractive_index_at_long_wavelengths": 2.39, "electronic_permittivity": 5.74, "refractive_index_at_589_nm": 2.41, "refractive_index_at_589_nm_by_polarisation": {"across c": 2.44, "along c": 2.35}, "birefringence_at_long_wavelengths": 0.179, "birefringence_at_589_nm": 0.089, "abbe_number": null, "onset_of_direct_absorption_at_1_per_μm_eV": 1.44, "onset_above_band_gap_eV": 0.05, "onset_of_direct_absorption_at_10_per_μm_eV": 3.43, "direct_absorption_at_589_nm_per_μm": 2.3, "efficiency_of_an_ideal_solar_cell_0.5_μm_thick_by_direct_absorption_percent": 27.0}, "structure": {"cell": {"a": 9.33, "c": 24.243}, "sites": [["K", "3a", 0, 0, 0], ["K", "9e", 0.5, 0, 0], ["La", "9d", 0.5, 0, 0.5], ["U", "3b", 0, 0, 0.5], ["Te", "6c", 0, 0, 0.2405], ["Te", "18h", 0.1649, 0.8351, 0.5732]], "relaxed_in": "r²SCAN+rVV10", "starting_structure": "a calculated one from the Alexandria database"}, "ground_state": {"method": "r²SCAN+rVV10", "program": "dft", "energy_above_hull_meV_per_atom": 0, "magnetic_order": "ferromagnetic", "kind_of_order_is_decided_in_this_method": false}, "notes_on_the_results": {"notes": ["Every transition is moved up by 0.89 eV, which makes the least direct gap 1.39 eV, as in HSE06. That is also its band gap. The calculated cell is nearly 4 copies of a smaller one, whose bands it folds together, so the least direct gap here may be an indirect gap of that smaller cell. The spectrum's run in the DFT code moved the transitions up by 0.74 eV, and our own script moved them from there to HSE06's direct gap, keeping their dipoles and finding the change in ε₁ by the Kramers–Kronig relation.", "The transition across r²SCAN+rVV10's least direct gap, at Γ in this cell's folded zone, is weak: its Kane energy 2|p|²/m is 0.15 eV, as a mean over polarisations (0.23 across c and 0.00 along c). That is summed over the 3 transitions within about 0.03 eV of the lowest. The first transition at that point whose mean Kane energy is 1 eV or more lies 1.91 eV higher.", "The polarisations' onsets lie close together: their spread, from where one reaches 1 per μm to where all do, is 0.07 eV.", "Up to 8 eV, the mean ε₂, smoothed by 0.1 eV, has peaks of 0.99 at 1.8 eV, 8.3 at 3.8 eV and 8.7 at 6.3 eV.", "Light of 589 nm lies above the direct gap, so the index there is the real part of a complex one, which we haven't tested and which can change fast with the wavelength. The mean index rises by 0.1014 from 656 to 486 nm, for an Abbe number of 13.9, which doesn't count, since the crystal absorbs at or near those wavelengths.", "The mean indices, the absorption, its onsets and the efficiency are from n and k averaged over the three principal polarisations, whose permittivities are the eigenvalues of the complex tensor. The electronic permittivity is the mean of those eigenvalues in the static limit, and so needn't be the mean index squared. At 589 nm the three polarisations have indices of 2.35, 2.44 and 2.44, and coefficients 4πk/λ of 1.2, 2.9 and 2.9 per μm. Where the polarisations differ much, a real film or powder can be far from their mean, depending on its grains' size and orientation.", "Sunlight (AM1.5G) offers 33.1 mA/cm² above the band gap of 1.39 eV, of which a film 500 nm thick on a mirror, with no reflection at its front, absorbs 26.9. With only the radiative loss of a perfect absorber with that gap, a film's efficiency would be 27.0%. That is as uncertain as the absorption near the edge.", "The shift exceeds the gap that it corrects, so the strength of the absorption near the edge is uncertain. Where that absorption is strong, the index is uncertain too, even at long wavelengths. In a magnet one shift for all transitions is crude, and those within an ion's own shell, which colour many such crystals, are missing. With uranium, spin–orbit coupling could lower the edge by anything from almost nothing to about 1.2 eV, and no value from this spectrum is corrected for that. If p, d or f levels of uranium and Te form a band edge, spin–orbit coupling mixes them, which can brighten a weak or forbidden transition, though not one that parity forbids. r²SCAN+rVV10 misplaces the f levels of La and uranium, so the transitions from or to them are unreliable.", "The HSE06 gap to which the spectrum is moved is itself unsure. Another state of the electrons lies only 0.5 meV per atom above the one that is taken, and has a gap of about 1.3 eV, so the shift hangs on a very small difference in energy.", "The remaining notes are on the crystal's structure and ground state.", "The magnetic order is undecided, since the lowest states are too close to rank with confidence.", "The magnetic order is in doubt, since the runs that ranked the orders may have filled the orbitals differently.", "A run with spin–orbit coupling can settle in several states, so it was started both afresh and from the saved density of a run without the coupling. The start from the density gives the values with the coupling, since it ended 13 meV per uranium atom below the fresh start, which had a gap of 0.34 eV. These starts can't rule out a still lower state. Each run that read the density was on the DFT code, and its time includes a repeat of the run that saved it."]}, "run_times": {"this_property": ["HSE06 single point with band energies (16 atoms, 16 k-points, bands at 2 k-points, spin-polarised): 7.5 min on 16 vCPUs (Intel Xeon).", "HSE06 single point with band energies (16 atoms, 16 k-points, bands at 2 k-points, spin-polarised): 4.7 min on 32 vCPUs (Intel Xeon).", "PBEsol+U single point, 2 runs (16 atoms, 9 k-points, spin-polarised): 23 to 43 s each on 4 vCPUs (Intel Xeon).", "PBEsol+U search for the lowest filling of the orbitals (16 atoms, 9 k-points, spin-polarised, light settings): 71 s on 4 vCPUs (Intel Xeon).", "r²SCAN+rVV10 single point with independent-particle optics, 2 runs (16 atoms, 4×4×4 k-mesh, spin-polarised): 8.7 min (1 k-point for the optics, 76 empty bands) and 53 min (151 empty bands, k·p interpolation between the k-points) on 16 vCPUs (Intel Xeon).", "Together these used 21 vCPU-hours.", "Of these, the runs added for an absorption spectrum (methods run: r²SCAN+rVV10) used 16 vCPU-hours.", "A calculation may also rest on runs that weren't added for it."]}}